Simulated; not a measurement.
{"formula": "Ca2Au3InGe4", "space_group": "P-4m2", "property": "relaxed structure and formation energy", "method": {"name": "r²SCAN", "program": "our DFT code", "known_error": "On alloys and other crystals with few anions or none in our tests, it missed measured formation enthalpies by 0.05 eV per atom and volumes by 1.5% on average. Its competing phases and elements may have used any of our builds. Put on one zero, their energies agreed within 0.13 meV per atom in nine of ten, but about one magnetic run in fifty ended in another state."}, "notes": ["A learned potential took the relaxation's first steps, and DFT finished it. No distortion of lower symmetry was looked for, except any that an order of spins or orbitals brings, so the crystal may be unstable against one.", "The values with spin–orbit coupling rest on a further run, with no atom moved. All the others leave it out. In our tests on six compounds, our DFT code and VASP differed by 0.01 eV per atom on average in the coupling's effect on the formation energy.", "The hull is built from a list of measured and predicted phases of these elements, in the same method. Most of those were relaxed by a learned potential and then loosely by DFT, which in a few left the potential's cell as it was.", "In our tests the cohesive energies of 22 transition metals missed by 0.4 eV per atom on average, and a compound carries its elements' errors in proportion.", "The states at the Fermi level are averaged over about 0.1 eV.", "A label such as Au1 counts that element's sites, in the structure's order.", "The formation energy is relative to fcc Ca, fcc Au, tetragonal In and diamond Ge.", "Our list of phases has no other structure of this formula, so none was compared."], "structure": {"cell": {"a": 4.295, "c": 11.438}, "sites": [["Ca", "2g", 0, 0.5, 0.2566], ["Au", "1a", 0, 0, 0], ["Au", "2g", 0, 0.5, 0.6367], ["In", "1b", 0.5, 0.5, 0], ["Ge", "1c", 0.5, 0.5, 0.5], ["Ge", "1d", 0, 0, 0.5], ["Ge", "2g", 0, 0.5, 0.853]], "relaxed_in": "r²SCAN", "before_relaxation": {"source": "a guess, made by putting other elements into a known structure and scaling its cell", "space_group": "P-4m2", "cell": {"a": 4.305, "c": 11.581}, "sites": [["Ca", "2g", 0, 0.5, 0.2532], ["Au", "1a", 0, 0, 0], ["Au", "2g", 0, 0.5, 0.6366], ["In", "1b", 0.5, 0.5, 0], ["Ge", "1c", 0.5, 0.5, 0.5], ["Ge", "1d", 0, 0, 0.5], ["Ge", "2g", 0, 0.5, 0.8572]]}}, "values": {"formation_energy_eV_per_atom": -0.433, "energy_above_hull_meV_per_atom": 96, "cohesive_energy_eV_per_atom": 3.67, "band_gap_eV": 0.0, "states_at_fermi_level_per_eV_per_atom": 0.23, "unenhanced_sommerfeld_coefficient_mJ_per_K2_per_mol_of_atoms": 0.55, "density_g_per_cm3": 8.47, "volume_Å3_per_atom": 21.1, "magnetic_order": "none", "formation_energy_with_spin_orbit_eV_per_atom": -0.447, "band_gap_with_spin_orbit_eV": 0.0, "states_at_fermi_level_with_spin_orbit_per_eV_per_atom": 0.23, "dimensions_of_bonding": 3, "is_polar": false, "nearest_neighbours_Å": {"Au–Ge": 2.47, "In–Ge": 2.73, "Ca–Au": 3.27}, "neighbours": {"Ca": "6 Au (4 at 3.27 and 2 at 3.64 Å), 8 Ge (4 at 3.29 and 4 at 3.52 Å) and 2 In at 3.64 Å", "Au1": "4 Ge at 2.73 Å, 4 In at 3.04 Å and 4 Ca at 3.64 Å", "Au2": "5 Ge (1 at 2.47 and 4 at 2.66 Å) and 4 Ca at 3.27 Å", "In": "4 Ge at 2.73 Å, 4 Au at 3.04 Å and 4 Ca at 3.64 Å", "Ge1 and Ge2": "4 Au at 2.66 Å, 4 Ge at 3.04 Å and 4 Ca at 3.52 Å [distorted cuboctahedron]", "Ge3": "3 Au (1 at 2.47 and 2 at 2.73 Å), 2 In at 2.73 Å and 4 Ca at 3.29 Å"}, "lowest_mixture_of_other_formulas": [{"formula": "CaAuGe", "space_group": "Pnma", "share_of_atoms": 0.6, "formation_energy_eV_per_atom": -0.788, "structure_is_from": "the Materials Project"}, {"formula": "AuIn", "space_group": "Cmcm", "share_of_atoms": 0.2, "formation_energy_eV_per_atom": -0.28, "structure_is_from": "our own calculations"}, {"formula": "Ge", "share_of_atoms": 0.2}], "energy_above_that_mixture_meV_per_atom": 96}, "notes_on_the_results": {"notes": ["No lower state came from starting with parallel spins."]}, "run_times": {"relaxation_and_ground_state": ["The learned potential PET-MAD, first guess at the structure, which DFT may not use (10 atoms): 12 s on 4 vCPUs (AMD EPYC).", "Our DFT code, r²SCAN single point, 5 runs (10 atoms): from 9 s (144 k-points, light settings) to 22 s (384 k-points) on 4 vCPUs (AMD EPYC), summing to 82 s.", "Our DFT code, r²SCAN relaxation (10 atoms, 196 k-points, 6 steps): 15 s on 16 vCPUs (AMD EPYC).", "Our DFT code, r²SCAN single point with band energies (10 atoms, 200 k-points, bands at 121 k-points): 15 s on 16 vCPUs (AMD EPYC).", "Our DFT code, r²SCAN single point with density of states (10 atoms, 147 k-points, 1,176-point k-mesh for the density of states): 14 s on 16 vCPUs (AMD EPYC).", "Our DFT code, r²SCAN+SOC single point with density of states (10 atoms, 147 k-points, 1,176-point k-mesh for the density of states): 48 s on 16 vCPUs (AMD EPYC).", "Together these used 31 vCPU-minutes."]}}